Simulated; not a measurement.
{"formula": "Na2LuMoO4(PO4)", "space_group": "Ibca", "property": "point defect", "of": {"defect": "O vacancy", "site": ["O", "16f", 0.2402, 0.009, 0.5684]}, "method": {"name": "r²SCAN supercell at one k-point, searched from several starting structures in PBEsol, corrected for its size, and set against HSE06's band edges", "program": "VASP 6.6.1, with our DFT code for the band edges and the permittivity, and pydefect 0.10.1 for the correction", "known_error": "Seven anion vacancies' levels were 0.6 eV from measured ones on average; formation energies were 0.5 eV off for Schottky and Frenkel pairs, nearly all in halides, and a like calculation of neutral oxygen vacancies was 0.8 eV off."}, "notes": ["Only the nearest neighbours are listed, so longer bonds may be left out. In such a compound of Mo, HSE06's gap may be too wide as well as too narrow, and the levels' depths err with it. The edges' error also passes into the formation energies of charged states, and of those with a shallow or localised carrier.", "The remaining notes are on the crystal's structure and ground state.", "In a wide-gap oxide of Ti, V, Nb, Ta, Mo or W, the gap in r²SCAN is typically 0 to 15% below the measured edge of absorption, by our tests."], "caution": "Some of these results are doubtful; see the notes after them.", "values": {"host_band_gap_eV": 5.71, "stable_charges": [2, 0], "further_charges_may_be_stable": true, "transition_levels": [{"charges": "+2/0", "above_valence_band_eV": 3.58, "below_conduction_band_eV": 2.13}], "formation_energy_with_fermi_level_at_valence_band_top_eV": {"+2": -5.35, "0": 1.82}, "formation_energy_with_fermi_level_in_mid_gap_eV": 0.36, "growth_for_these_energies": {"favours_the_defect": "most", "chemical_potentials_from_elements_at_0_K_eV": {"O": -3.14}, "in_equilibrium_with": ["the phases into which the crystal would decompose, in its place", "solid LuPO₄ from the Materials Project", "solid Na₂MoO₄ from the Materials Project", "solid Lu₅Mo₂O₁₂ (structure by analogy)", "solid NaMo₄O₆ from the Materials Project", "solid Na₃Lu(PO₄)₂ (structure by analogy)"]}, "opposite_growth": {"chemical_potentials_from_elements_at_0_K_eV": {"O": -1.1}, "in_equilibrium_with": ["the phases into which the crystal would decompose, in its place", "O₂ gas at 1000 K and 1 bar"], "adds_to_formation_energy_eV": 2.04}}, "structure": {"cell": {"a": 6.772, "b": 11.962, "c": 17.936}, "sites": [["Na", "16f", 0.0077, 0.0588, 0.1536], ["Lu", "8d", 0.25, 0.3207, 0], ["Mo", "8e", 0, 0.25, 0.3239], ["P", "8d", 0.25, 0.0676, 0], ["O", "16f", 0.0387, 0.1296, 0.7701], ["O", "16f", 0.0728, 0.1482, 0.0069], ["O", "16f", 0.214, 0.2278, 0.3802], ["O", "16f", 0.2402, 0.009, 0.5684]], "relaxed_in": "r²SCAN", "starting_structure": "a calculated one from the Materials Project"}, "ground_state": {"method": "r²SCAN", "program": "our DFT code", "energy_above_hull_meV_per_atom": 19, "magnetic_order": "none"}, "notes_on_the_results": {"notes": ["Charges from +2 to 0 were calculated, in a supercell of 104 atoms whose images lie 11.3 Å apart. There, at one mean-value k-point, away from Γ, VASP relaxed eight defect structures with PBEsol, and then, with r²SCAN, the best at each charge that the defect held. A relaxation stops, often at its first step in the second functional, once it is predicted to gain under 4 meV more in the first or 8 meV in the second, and that gain is counted. One that runs out of steps may have up to 50 meV left. The size correction (after Kumagai and Oba) uses a static permittivity of 6 to 26 by axis. Of three sites it is on the one that is lowest at a charge of +2, by 0.62 and 1.65 eV in PBEsol. Its other charges were started only there, and on another site its levels may differ. Of the four sites that O has, only three were calculated.", "Aligned by the mean electrostatic potential, HSE06's valence-band top lies 0.80 eV below r²SCAN's, and its conduction-band bottom 0.37 eV above r²SCAN's, whose gap is 4.55 eV with the supercell's settings. Unless it is said below, a deep level stays put while those edges move, so its depth changes by that edge's shift.", "The level (+2/0) takes more than one electron at once (negative U), and there the charge +1 lies 0.21 eV higher with its electron self-trapped (and its self-interaction taken out).", "At a charge of +2, one P atom nearby moves 1.0 Å away from the site, and then has 4 O at 1.49 to 1.61 Å. At a charge of 0, its nearest P (at first 1.53 Å away) moves about 0.15 Å inwards.", "These energies put the crystal 19 meV per atom above its competing phases of other formulas, which is within the functional's error, so it is taken as level with them, which narrows the chemical potentials' range or fixes them.", "The following capture's numbers are only for information, and aren't settled, since one of its two states is never stable. At a charge of +1 the defect can capture a hole from the valence-band top, which frees 3.79 eV. The atoms then move, by 5.7 amu^½ Å in mass-weighted distance, and give 1.53 eV to phonons, so the emission peaks at 2.27 eV. Of that relaxation, 0.42 eV is the correction for the cell's size, mostly for the ions' polarisation beyond it. The motion and its forces are only those within the cell. By the forces that set off that motion, the phonons' mean energy is 67 meV, and so the Huang–Rhys factor is 23. That makes the band 0.75 eV wide at half its height in the cold, and 0.81 eV at 300 K. The two states' parabolas cross 0.84 eV up, which is the classical barrier to capture without light. Any error in HSE06's gap passes into these energies. This capture is at the level (+2/+1), 3.79 eV above the valence-band top and 1.92 eV below the conduction-band bottom. That isn't among the levels above, since the state at a charge of +1 misses being stable by 0.21 eV where it comes nearest. In that state the electron traps itself. 68% of its orbital is on one Mo, with 22% in all on three O nearby. The Mo's 4 bonds to O, of 1.73 to 1.82 Å, lengthen by between 0.04 and 0.09 Å.", "No run was made at a negative charge, since the search stops where PBEsol shows no level of the defect's own for more electrons, so such a state isn't ruled out.", "With the Fermi level at the valence-band top, the formation energy is −1.56 eV at a charge of +1. By these runs that charge is never stable.", "O₂ is taken as no richer than at 1000 K and 1 bar, and all else is at 0 K. With the Fermi level less than 2.68 eV above the valence-band top its energy is below zero, so it would form until it had pushed the Fermi level back."]}, "run_times": {"this_property": ["Our DFT code, r²SCAN single point (52 atoms, 16 k-points): 37 s on 4 vCPUs (Intel Xeon).", "Our DFT code, HSE06 single point with band energies (52 atoms, 16 k-points, bands at 2 k-points): 4.6 min on 32 vCPUs (Intel Xeon).", "Our DFT code, r²SCAN single point with band energies (52 atoms, 45 k-points, bands at 4 k-points): 22 s on 16 vCPUs (Intel Xeon).", "Our DFT code, r²SCAN DFPT Γ-point phonons, permittivity and Born charges with their ground state (52 atoms, 16 k-points, further k-points of its own for the field's response): 9.2 min on 16 vCPUs (Intel Xeon).", "pydefect, finite-size charge corrections, 14 runs: 2 to 4 s each on 4 vCPUs, summing to 42 s.", "Its runs, timed or not, include those on the perfect crystal, and any on an element, but not those behind its hull of competing phases."]}}